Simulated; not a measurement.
{"formula": "Y17Al12", "space_group": "I-43m", "property": "orbital make-up of the electronic states", "method": {"name": "r²SCAN, with Löwdin's projections of the states", "program": "our DFT code", "known_error": "In our tests on 61 crystals, our DFT code and VASP agreed within 0.05 eV on a centre and 1 point on a share nine times in ten, but another choice of orbitals often changes a share by 10 to 60% of itself, and typically moves a centre by 0.1 eV, or by 0.3 for an early metal's d and 0.7 for a metal's p."}, "notes": ["Our DFT code projects the states on free atoms' orbitals, made orthogonal by Löwdin's method, and our own script averages over energy, so counts and shares are approximate.", "A shell's centre is the mean energy of the middle 80% of its filled states, over all its element's atoms, and its marks are the means around their 10% and 90% points. Its count includes its share of the bonds, so a formally empty shell has one too.", "Energies are from the Fermi level, and states are counted down to −17 eV. A shell may have gaps between its marks, so its centre is a mean and needn't be a level. Weight in a distant band can pull a mark far out, and the centre too.", "Densities of states are of both spins, and are converged to about 5%, except beside narrow peaks and in dips. Those at the Fermi level are averaged over about 0.1 eV, so beside a steep edge they take in its tail.", "The rest of the states lies in shells that aren't named, such as most elements' outer s, or in no orbital, as between the atoms. Most metals' empty p shells aren't projected on, so their neighbours' counts and shares take in part of that weight.", "The d shell of Y is wide enough to take in part of the neighbours' states, so its weight in the filled states and at the Fermi level can be too high."], "structure": {"cell": {"a": 11.236}, "sites": [["Y", "2a", 0, 0, 0], ["Y", "8c", 0.1675, 0.1675, 0.1675], ["Y", "24g", 0.1439, 0.1439, 0.451], ["Al", "24g", 0.087, 0.087, 0.7273]], "relaxed_in": "r²SCAN", "starting_structure": "a calculated one from the Alexandria database"}, "values": {"filled_shells": {"Y 4d": {"electrons_per_atom": 2.2, "centre_eV": -1.27, "lower_mark_eV": -4.0, "upper_mark_eV": -0.2}, "Al 3p": {"electrons_per_atom": 2.3, "centre_eV": -2.22, "lower_mark_eV": -5.2, "upper_mark_eV": -0.6}}, "states_at_the_fermi_level_per_eV_per_atom": 0.52, "mean_states_per_eV_per_atom_in_ranges_from_the_fermi_level": {"−1.5 to 0 eV": 0.83, "−0.3 to 0 eV": 0.98, "0 to 0.3 eV": 0.54, "0 to 1.5 eV": 0.76}, "shares_at_the_fermi_level_percent": {"Y 4d": 71, "Al 3p": 18, "the rest": 11}, "states_at_the_fermi_level_per_eV_per_atom_of_its_element": {"Y 4d": 0.63, "Al 3p": 0.23}}, "ground_state": {"method": "r²SCAN", "program": "our DFT code", "energy_above_hull_meV_per_atom": 98, "magnetic_order": "none"}, "notes_on_the_results": {"notes": ["Within 1.5 eV of the Fermi level the density of states, per eV and atom and averaged over about 0.1 eV, is highest (1.11) at +0.90 eV. Within 1.5 eV of the Fermi level it is lowest (0.38) at +0.10 eV."]}, "run_times": {"this_property": ["Our DFT code, r²SCAN single point with density of states (29 atoms, 5×5×5 k-mesh, 9×9×9 k-mesh for the density of states): 2.1 min on 16 vCPUs (Intel Xeon)."]}}